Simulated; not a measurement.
{"formula": "Ca3SnO", "space_group": "Pm-3m", "property": "doping limits", "method": {"name": "r²SCAN supercells of the charged native defects, at one k-point, corrected for their size, and set against HSE06's band edges", "program": "VASP 6.6.1, with our DFT code for the band edges and the permittivity, and pydefect 0.10.1 for the correction", "known_error": "Where two crystals' limits differed by 0.75 eV or more, the one with the lower value had reached the higher measured carrier density in 26 of 26 p-type pairs, mostly against three oxides, and 36 of 47 n-type ones, and in wide gaps the limits can be too hopeful by 0.7 eV or more."}, "notes": ["A limit is the Fermi level at which the first of these native defects costs nothing, and says nothing of whether a dopant dissolves or is shallow.", "The values leave out spin–orbit coupling.", "The remaining notes are on the crystal's structure and ground state.", "With spin–orbit coupling a gap in r²SCAN is usually too narrow, so it needn't be nearer the real one than the gap without."], "caution": "The crystal's structure or ground state is in some doubt; see the notes after the results.", "structure": {"cell": {"a": 4.817}, "sites": [["Ca", "3c", 0, 0.5, 0.5], ["Sn", "1a", 0, 0, 0], ["O", "1b", 0.5, 0.5, 0.5]], "relaxed_in": "r²SCAN", "starting_structure": "a measured one from the Crystallography Open Database"}, "values": {"host_band_gap_eV": 0.37, "p_type_limit_above_valence_band_eV": -1.34, "n_type_limit_below_conduction_band_eV": -0.6, "growth_for_these_limits": "the best for each doping"}, "ground_state": {"method": "r²SCAN", "program": "our DFT code", "energy_above_hull_meV_per_atom": 0, "magnetic_order": "none"}, "notes_on_the_results": {"notes": ["The limits are from vacancies of Ca, Sn and O; interstitial Ca, Sn and O; the antisites O on Sn, O on Ca, Sn on Ca, Ca on O, Ca on Sn and Sn on O. Net charges are in brackets, with any spin. With its electrons paired, each is taken at its usual charges, or, if it has none, at growing charges of both signs, up to one that is too great for it, and beyond 4 only as far as its ions' full charges lead. Unpaired electrons are tried where one of those states has a level for them. A listed state needn't be the defect's stable one anywhere in the gap, and at a high charge may include carriers that the host traps beside it. The supercell has 50 atoms, and its images lie 10.8 Å apart. There, at one mean-value k-point, away from Γ, VASP relaxed 100 defect structures with PBEsol, and then, with r²SCAN, each defect's best at each charge that it held. A relaxation stops, often at its first step in the second functional, once it is predicted to gain under 4 meV more in the first or 8 meV in the second, and that gain is counted. One that runs out of steps may have up to 50 meV left. The size correction (after Kumagai and Oba) uses a static permittivity of 26, from our DFT code's perturbation theory with r²SCAN. That functional gives this crystal a direct gap of only 0.14 eV, so the permittivity is a rough one, from a coarse k-mesh that avoids the points of high symmetry.", "Aligned by the mean electrostatic potential, HSE06's valence-band top lies 0.14 eV below r²SCAN's, and its conduction-band bottom 0.09 eV above r²SCAN's, whose gap is 0.14 eV with the supercell's settings. The chemical potentials are bounded by the crystal's competing phases, calculated in our DFT code with r²SCAN at 0 K, and by O₂ at 1000 K and 1 bar, with free energies from CODATA and the NIST-JANAF tables. Any lower form of its own formula is ignored.", "p-type limit: −1.34 eV, counted from the valence-band top into the gap, and so inside the band. Only with the Fermi level there would the Sn vacancy (3+, spin 1/2) cost nothing. This is in the growth that favours p-type doping most, with chemical potentials, counted from the elements at 0 K, of −1.10 eV for Ca, −0.40 eV for Sn and −5.34 eV for O, in equilibrium with solid CaO from the Materials Project and solid CaSn from the Materials Project.", "In that growth, with the Fermi level at the valence-band top, the formation energies, in the order in which the donors would pin it, are 4.01 eV for the Sn vacancy (3+, spin 1/2), 2.97 eV for the O vacancy (2+), 3.32 eV for the Sn vacancy (2+), 1.79 eV for the O vacancy (+, spin 1/2), 7.41 eV for Ca on Sn (4+), 4.37 eV for O on Sn (2+), 6.88 eV for Ca on Sn (3+, spin 1/2), 10.49 eV for Ca on O (4+), 5.40 eV for interstitial Sn (2+), 8.50 eV for Ca on O (3+, spin 1/2), 5.98 eV for interstitial Ca (2+), 6.55 eV for Ca on Sn (2+, spin 1), 3.78 eV for the Sn vacancy (+, spin 1/2), 7.86 eV for Ca on O (2+), 4.14 eV for O on Sn (+, spin 1/2), 4.90 eV for interstitial Sn (+, spin 1/2), 6.33 eV for interstitial Ca (+, spin 1/2), 6.42 eV for Ca on Sn (+, spin 1/2) and 7.99 eV for Ca on O (+, spin 1/2). Where a defect costs more at a greater charge, by these energies it never takes that charge with the Fermi level in the gap. Around the Sn vacancy (3+, spin 1/2), its 12 nearest Ca (at first 3.41 Å away) move about 0.1 Å outwards.", "n-type limit: −0.60 eV, counted from the conduction-band bottom into the gap, and so inside the band. Only with the Fermi level there would the Ca vacancy (2−) cost nothing. This is in the growth that favours n-type doping most, with chemical potentials, counted from the elements at 0 K, of 0.00 eV for Ca, −2.60 eV for Sn and −6.44 eV for O, in equilibrium with elemental Ca and solid CaO from the Materials Project.", "In that growth, with the Fermi level at the conduction-band bottom, the formation energies, in the order in which the acceptors would pin it, are 1.20 eV for the Ca vacancy (2−), 5.67 eV for O on Ca (4−), 4.70 eV for O on Ca (3−, spin 1/2), 4.05 eV for interstitial O (2−), 4.25 eV for O on Ca (2−), 4.64 eV for Ca on Sn (2−), 6.10 eV for interstitial Sn (2−), 7.06 eV for Sn on O (2−), 3.53 eV for interstitial O (−, spin 1/2), 3.73 eV for Ca on Sn (−, spin 3/2), 6.22 eV for interstitial Sn (−, spin 1/2) and 7.07 eV for Sn on O (−, spin 1/2). Where a defect costs more at a greater charge, by these energies it never takes that charge with the Fermi level in the gap. Around the Ca vacancy (2−), its 2 nearest O (at first 2.41 Å away) move about 0.2 Å outwards.", "The Sn vacancy (4+), interstitial Sn (4+), interstitial Sn (3+), O on Ca (2+), O on Ca (+), Sn on Ca (2+), Sn on Ca (+), Ca on Sn (6+) and Ca on Sn (5+) are left out, since each doesn't hold that charge here, and takes electrons from the valence band or from distant atoms. The Sn vacancy (4−), the Sn vacancy (2−), the Sn vacancy (3−), the Sn vacancy (−), interstitial Sn (4−), interstitial Sn (3−), Sn on Ca (2−), Sn on Ca (−), Ca on O (2−), Ca on O (4−), Ca on O (−), Ca on O (3−), Ca on Sn (4−) and Ca on Sn (3−) are left out, since each doesn't hold that charge here, and gives electrons to the conduction band or to distant atoms. Whether a defect holds a charge was tested only in PBEsol or r²SCAN, so a state that is left out might be held with the Fermi level between r²SCAN's band edge and HSE06's. Both limits lie beyond r²SCAN's own band edges, so such a state could pin the Fermi level sooner. A hole or an electron in a wide orbital that is made of a band's own states is taken to move with that band's edge from r²SCAN to HSE06. The formation energies above include that change, which is 0.28 eV for the O vacancy (2+), 0.09 eV for the Sn vacancy (+, spin 1/2), 0.28 eV for interstitial Sn (2+), 0.14 eV for interstitial Sn (+, spin 1/2), 0.18 eV for interstitial O (2−), 0.09 eV for O on Ca (3−, spin 1/2), 0.36 eV for Ca on Sn (2−) and 0.09 eV for Ca on Sn (−, spin 3/2). Far inside a band, a charge state that wasn't calculated can form first. So may one that the defect doesn't hold at the band's edge. Such a limit can therefore be too hopeful, by up to about 1 eV.", "The remaining notes are on the crystal's structure and ground state.", "In r²SCAN, a gap as narrow as this crystal's is often half the real one, or less."]}, "run_times": {"this_property": ["Our DFT code, HSE06 single point (5 atoms, 128 k-points): 9 s on 16 vCPUs (AMD EPYC).", "Our DFT code, HSE06 single point with band energies, 4 runs (5 atoms, 128 k-points, bands at 2 k-points): 16 to 19 s each on 16 vCPUs (AMD EPYC), summing to 69 s.", "Our DFT code, r²SCAN single point with band energies (5 atoms, 256 k-points, bands at 4 k-points): 5 s on 4 vCPUs (AMD EPYC).", "Our DFT code, r²SCAN DFPT permittivity and Born charges with their ground state (5 atoms, 5×5×5 k-mesh): 31 s on 4 vCPUs (AMD EPYC).", "Our DFT code, r²SCAN DFPT Γ-point phonons with their ground state (5 atoms, 5×5×5 k-mesh): 1.7 min on 4 vCPUs (AMD EPYC).", "pydefect, finite-size charge corrections, 137 runs: 2 to 3 s each on 4 vCPUs, summing to 4.9 min.", "Its runs, timed or not, include those on the perfect crystal, and any on an element, but not those behind its hull of competing phases."]}}